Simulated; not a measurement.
{"formula": "ZrV2Se4", "space_group": "Cm", "property": "relaxed structure and formation energy", "method": {"name": "r²SCAN", "program": "dft", "known_error": "On compounds other than oxides and halides in our tests, it missed measured formation enthalpies by 0.06 eV per atom and volumes by 1.6% on average. Its competing phases and elements may have used any of our builds. Put on one zero, their energies agreed within 0.13 meV per atom in nine of ten, but about one magnetic run in fifty ended in another state."}, "notes": ["A learned potential took the relaxation's first steps, and DFT finished it. No distortion of lower symmetry was looked for, except any that an order of spins or orbitals brings, so the crystal may be unstable against one.", "The hull is built from a list of measured and predicted phases of these elements, in the same method. Most of those were relaxed by a learned potential and then loosely by DFT, which in a few left the potential's cell as it was.", "In our tests the cohesive energies of 22 transition metals missed by 0.4 eV per atom on average, and a compound carries its elements' errors in proportion.", "A label such as V1 counts that element's sites, in the structure's order.", "The formation energy is relative to ω-Zr (lower in r²SCAN than its usual form), bcc V and trigonal Se.", "Our list of phases has no other structure of this formula, so none was compared.", "Its gap is called direct or indirect in the zone of the magnetic cell, which is twice as large as the crystal's primitive cell and folds its bands.", "r²SCAN can choose the wrong magnetic order, or give one to a crystal that really has none."], "caution": "Some of these results are doubtful; see the notes after them.", "values": {"formation_energy_eV_per_atom": -1.282, "energy_above_hull_meV_per_atom": 0, "cohesive_energy_eV_per_atom": 4.87, "band_gap_eV": 0.37, "gap_is_direct": false, "least_direct_gap_eV": 0.53, "density_g_per_cm3": 5.71, "volume_Å3_per_atom": 21.14, "magnetic_order": "antiferromagnetic", "kind_of_order_is_decided_in_this_method": true, "net_moment_μB_per_formula_unit": 0.0, "dimensions_of_bonding": 3, "is_polar": true, "nearest_neighbours_Å": {"V–Se": 2.58, "Zr–Se": 2.6}, "neighbours": {"Zr": "6 Se at 2.60 to 2.78 Å and 3 V (1 at 3.15 and 2 at 3.40 Å) [ZrSe₆ octahedron, angles 82 to 98°]", "V1": "6 Se (1 at 2.58, 3 at 2.64 and 2 at 2.66 Å), 1 V at 3.14 Å and 1 Zr at 3.15 Å [VSe₆ octahedron]", "V2": "6 Se at 2.59 to 2.73 Å, 1 V at 3.14 Å and 2 Zr at 3.40 Å [VSe₆ octahedron, angles 84 to 99°]", "Se1": "3 V (2 at 2.60 and 1 at 2.64 Å) and 1 Zr at 2.60 Å", "Se2": "2 V at 2.58 and 2.59 Å and 2 Zr at 2.64 Å", "Se3": "3 V (2 at 2.66 and 1 at 2.73 Å) and 2 Zr at 2.75 Å", "Se4": "4 V (2 at 2.64 and 2 at 2.69 Å) and 1 Zr at 2.78 Å"}, "shortest_distances_of_other_pairs_Å": {"Zr–Zr": 3.72}, "lowest_mixture_of_other_formulas": [{"formula": "VSe", "space_group": "P6_3/mmc", "share_of_atoms": 0.571, "formation_energy_eV_per_atom": -1.059, "structure_is_from": "the Materials Project"}, {"formula": "ZrSe2", "space_group": "P-3m1", "share_of_atoms": 0.429, "formation_energy_eV_per_atom": -1.577, "structure_is_from": "the Materials Project"}], "energy_above_that_mixture_meV_per_atom": -1}, "structure": {"cell": {"a": 13.728, "b": 3.717, "c": 6.501, "beta": 116.84}, "sites": [["Zr", "2a", 0, 0, 0], ["V", "2a", 0.2559, 0, 0.2853], ["V", "2a", 0.5111, 0, 0.5727], ["Se", "2a", 0.1404, 0, 0.8331], ["Se", "2a", 0.3673, 0, 0.7286], ["Se", "2a", 0.626, 0, 0.3228], ["Se", "2a", 0.888, 0, 0.2654]], "relaxed_in": "r²SCAN", "before_relaxation": {"source": "a calculated one, made by putting other elements into a structure from the Materials Project or the Crystallography Open Database and relaxing it with the learned potential PET-OMat", "space_group": "Cm", "cell": {"a": 13.639, "b": 3.656, "c": 6.461, "beta": 116.89}, "sites": [["Zr", "2a", 0, 0, 0], ["V", "2a", 0.2552, 0, 0.2849], ["V", "2a", 0.5084, 0, 0.5805], ["Se", "2a", 0.1417, 0, 0.8312], ["Se", "2a", 0.3622, 0, 0.7238], ["Se", "2a", 0.6277, 0, 0.3309], ["Se", "2a", 0.8857, 0, 0.2656]]}}, "notes_on_the_results": {"notes": ["Through its 6 Se, Zr shares a face with 1 V, edges with 2 Zr and 4 V, and corners with 6 V. Through its 6 Se, V1 shares faces with 1 Zr and 1 V, edges with 2 V, and corners with 6 Zr and 6 V (V–Se–V 128 to 132°). Through its 6 Se, V2 shares a face with 1 V, edges with 4 Zr and 2 V, and corners with 6 V (V–Se–V 128 to 132°).", "In its magnetic order, a distortion shifts atoms by up to 0.02 Å, which is averaged out in the structure that is given.", "Without a U, the gap in r²SCAN of a compound with moments on an open d shell can be several times too narrow."]}, "run_times": {"relaxation_and_ground_state": ["r²SCAN single point, 8 runs: from 14 s (7 atoms, 64 k-points, spin-polarised) to 66 s (14 atoms, 144 k-points, spin-polarised) on 4 vCPUs, summing to 3.9 min.", "r²SCAN single point, 10 runs (spin-polarised): from 10 s (7 atoms, 288 k-points, light settings) to 29 s (14 atoms, 144 k-points, light settings) on 16 vCPUs (AMD EPYC), summing to 3.0 min.", "r²SCAN relaxation (7 atoms, 288 k-points, spin-polarised, 7 steps): 5 s on one H100 GPU.", "r²SCAN relaxation (14 atoms, 64 k-points, spin-polarised, 6 steps): 57 s on 4 vCPUs (AMD EPYC 9R45).", "r²SCAN single point, 5 runs (14 atoms, spin-polarised): from 12 s (135 k-points, light settings) to 28 s (144 k-points) on 16 vCPUs (AMD EPYC), summing to 1.7 min.", "r²SCAN relaxation (14 atoms, 4×4×4 k-mesh, spin-polarised, 6 steps): 41 s on 16 vCPUs (AMD EPYC).", "r²SCAN single point with band energies (14 atoms, 144 k-points, bands at 250 k-points, spin-polarised): 6 s on one H100 GPU.", "r²SCAN single point with band energies, 2 runs (14 atoms, 144 k-points, spin-polarised): 35 s (bands at 15 k-points) and 55 s (bands at 36 k-points) on 16 vCPUs (AMD EPYC).", "Together these used 2.1 vCPU-hours and 10 s of an H100."]}}